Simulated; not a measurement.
{"formula": "La2MgGaS5", "space_group": "Cmc2_1", "property": "relaxed structure and formation energy", "method": {"name": "r²SCAN", "program": "dft", "known_error": "On compounds other than oxides and halides in our tests, it missed measured formation enthalpies by 0.06 eV per atom and volumes by 1.6% on average. Its competing phases and elements may have used any of our builds. Put on one zero, their energies agreed within 0.13 meV per atom in nine of ten, but about one magnetic run in fifty ended in another state."}, "notes": ["A learned potential took the relaxation's first steps, and DFT finished it. No distortion of lower symmetry was looked for, except any that an order of spins or orbitals brings, so the crystal may be unstable against one.", "The hull is built from a list of measured and predicted phases of these elements, in the same method. Most of those were relaxed by a learned potential and then loosely by DFT, which in a few left the potential's cell as it was.", "The states at the Fermi level are averaged over about 0.1 eV.", "A label such as La1 counts that element's sites, in the structure's order.", "Our list of phases has no other structure of this formula, so none was compared."], "values": {"formation_energy_eV_per_atom": -1.848, "energy_above_hull_meV_per_atom": 107, "cohesive_energy_eV_per_atom": 4.87, "band_gap_eV": 0.0, "states_at_fermi_level_per_eV_per_atom": 0.2, "unenhanced_sommerfeld_coefficient_mJ_per_K2_per_mol_of_atoms": 0.46, "density_g_per_cm3": 4.49, "volume_Å3_per_atom": 21.87, "magnetic_order": "none", "dimensions_of_bonding": 3, "is_polar": true, "nearest_neighbours_Å": {"Ga–S": 2.27, "Mg–S": 2.51, "La–S": 2.92}, "neighbours": {"La1 and La2": "8 S at 2.92 to 3.49 Å [more S from 4.09 Å]", "Mg": "6 S at 2.51 to 2.72 Å [MgS₆ octahedron, angles 83 to 98°]", "Ga": "4 S (1 at 2.27, 2 at 2.30 and 1 at 2.35 Å) [GaS₄, with angles of 93, 106, 114 and 119°]", "S1": "2 Ga at 2.30 Å (119° apart), 1 Mg at 2.72 Å and 2 La at 3.20 and 3.49 Å", "S2": "2 Mg at 2.62 Å (98° apart) and 3 La (1 at 2.92 and 2 at 2.94 Å)", "S3": "1 Ga at 2.35 Å, 2 Mg at 2.69 Å and 3 La (1 at 3.13 and 2 at 3.17 Å)", "S4": "1 Mg at 2.51 Å and 4 La (2 at 2.93 and 2 at 2.95 Å)", "S5": "1 Ga at 2.27 Å and 4 La (2 at 3.00 and 2 at 3.08 Å)"}, "shortest_distances_of_other_pairs_Å": {"Mg–Ga": 3.32, "La–Mg": 3.68, "La–Ga": 3.86, "La–La": 3.96, "Mg–Mg": 3.96, "Ga–Ga": 3.96}, "lowest_mixture_of_other_formulas": [{"formula": "La3MgGaS7", "space_group": "P6_3", "share_of_atoms": 0.889, "formation_energy_eV_per_atom": -2.06, "structure_is_by_analogy": true}, {"formula": "MgS", "space_group": "Fm-3m", "share_of_atoms": 0.074, "formation_energy_eV_per_atom": -1.677, "structure_is_from": "the Materials Project"}, {"formula": "Ga", "share_of_atoms": 0.037}], "energy_above_that_mixture_meV_per_atom": 107}, "structure": {"cell": {"a": 3.963, "b": 16.922, "c": 11.741}, "sites": [["La", "4a", 0, 0.1187, 0], ["La", "4a", 0, 0.1341, 0.3648], ["Mg", "4a", 0, 0.2062, 0.6606], ["Ga", "4a", 0, 0.4431, 0.2323], ["S", "4a", 0, 0.0463, 0.6336], ["S", "4a", 0, 0.2909, 0.015], ["S", "4a", 0, 0.3155, 0.312], ["S", "4a", 0, 0.3541, 0.6792], ["S", "4a", 0, 0.4963, 0.905]], "relaxed_in": "r²SCAN", "before_relaxation": {"source": "a calculated one from the Alexandria database", "space_group": "Cmc2_1", "cell": {"a": 3.932, "b": 17.045, "c": 11.795}, "sites": [["La", "4a", 0, 0.1192, 0], ["La", "4a", 0, 0.1343, 0.3629], ["Mg", "4a", 0, 0.2075, 0.6586], ["Ga", "4a", 0, 0.4425, 0.2318], ["S", "4a", 0, 0.0465, 0.629], ["S", "4a", 0, 0.2902, 0.013], ["S", "4a", 0, 0.3153, 0.3108], ["S", "4a", 0, 0.3551, 0.6787], ["S", "4a", 0, 0.4966, 0.9038]]}}, "notes_on_the_results": {"notes": ["Through its 8 S, La1 shares faces with 3 La, edges with 3 La, 3 Mg and 2 Ga, and corners with 4 La, 3 Mg and 2 Ga. Through its 8 S, La2 shares faces with 3 La and 1 Mg, edges with 3 La and 2 Mg, and corners with 4 La, 2 Mg and 5 Ga. Through its 6 S, Mg shares a face with 1 La, edges with 5 La, 2 Mg and 2 Ga, and corners with 5 La. Through its 4 S, Ga shares edges with 2 La and 2 Mg, and corners with 7 La and 2 Ga (Ga–S–Ga 119°).", "The formation energy is relative to double hcp La, hcp Mg, α-Ga and orthorhombic S₈.", "No lower state came from starting with parallel spins. The first, coarse run had moments, which died in the relaxation.", "Its electrons could fill whole bands, but these overlap the next by at least 1.57 eV."]}, "run_times": {"relaxation_and_ground_state": ["The learned potential PET-MAD, first guess at the structure, which DFT may not use (18 atoms): 16 s on 4 vCPUs (AMD EPYC).", "r²SCAN single point, 2 runs (18 atoms): 28 s (120 k-points, light settings) and 40 s (24 k-points, spin-polarised) on 4 vCPUs (AMD EPYC).", "r²SCAN single point, 3 runs (18 atoms): from 18 s (120 k-points, spin-polarised, light settings) to 23 s (240 k-points) on 16 vCPUs (AMD EPYC), summing to 60 s.", "r²SCAN relaxation, 2 runs (18 atoms, 120 k-points, spin-polarised, 7 steps): 50 to 54 s each on 16 vCPUs (AMD EPYC).", "r²SCAN single point with band energies (18 atoms, 120 k-points, bands at 133 k-points): 43 s on 16 vCPUs (AMD EPYC).", "Together these used 61 vCPU-minutes."]}}